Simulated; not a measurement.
{"formula": "Pr3Sn", "space_group": "Pm-3m", "property": "electric field gradients and quadrupole couplings", "method": {"name": "r²SCAN", "program": "our DFT code", "known_error": "In our tests on 74 crystals, 83 quadrupole couplings of various elements lay typically 10% from the measured ones, and within 25% four times in five, though small ones can be far off."}, "notes": ["The gradients are for atoms at rest. Vzz is the tensor's principal value of largest size.", "Spin–orbit coupling is left out, which can move the gradients at and beside Sn. In our tests it moved some heavy elements' by next to nothing, and Bi's in Bi₂Se₃ by over half.", "In our tests on five metals of lanthanides with 4f in the core, each relaxed in both codes, our DFT code's and VASP's gradients at atoms other than the lanthanide and Pt differed by up to a quarter, and small ones and their asymmetries by more.", "The remaining notes are on the crystal's structure and ground state.", "Pr is calculated as trivalent, with its 4f electrons held in the core, so their moment and levels are left out. Its PAW file is pslibrary's, regenerated with an added f projector that was set by agreement with VASP.", "The ground state's values with spin–orbit coupling are our DFT code's without it, plus the changes that VASP finds in r²SCAN, since our DFT code can't add it with our PAW files that hold 4f electrons in the core."], "caution": "The crystal's structure or ground state is in some doubt; see the notes after the results.", "values": {"sites": {"Pr": {"Vzz_1e21_V_per_m2": null}, "Sn": {"Vzz_1e21_V_per_m2": 0.0}}}, "structure": {"cell": {"a": 4.991}, "sites": [["Pr", "3c", 0, 0.5, 0.5], ["Sn", "1a", 0, 0, 0]], "relaxed_in": "r²SCAN", "starting_structure": "a measured one from the Crystallography Open Database"}, "ground_state": {"method": "r²SCAN", "program": "our DFT code", "energy_above_hull_meV_per_atom": 26, "magnetic_order_without_4f_moments": "none", "kind_of_order_is_decided_in_this_method": false}, "notes_on_the_results": {"notes": ["In 10²¹ V/m², Vzz comes out as +11.1 (asymmetry 0.00) at Pr. That isn't given as a value, since the 4f electrons are frozen as a round shell, which leaves out their own gradient.", "The remaining notes are on the crystal's structure and ground state.", "Learned potentials relaxed some other structures of this formula and put them higher, and DFT didn't calculate them, so one may still be lower.", "A rougher run with a net moment of 1 μB held in the primitive cell lay 6.5 meV per atom lower, so a state with moments probably lies lower."]}, "run_times": {"this_property": ["Our DFT code, r²SCAN single point with electric field gradients, 2 runs (4 atoms): 11 s (3,456 k-points) and 19 s (8,788 k-points) on 4 vCPUs (Intel Xeon)."]}}